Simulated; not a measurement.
{"material": "amorphous Ge₂₆Sn₅Se₆₉", "family": "selector and phase-change alloys", "design": {"base": "Se", "second": "Ge", "second_percent": 26, "third": "Sn", "third_percent": 5, "fourth": null, "fourth_percent": 0}, "nominal_atomic_percent": {"Ge": 26.0, "Se": 69.0, "Sn": 5.0}, "method": "One cell of this glass, which learned potentials quenched from the melt and DFT then relaxed. One cell's values scatter about the glass's. The melts were cooled under a load, which was chosen to bring six trial glasses near their measured densities. So fast a quench leaves more disorder than a real glass has, and the composition may really crystallise or unmix. VASP then calculated the cells in r²SCAN+rVV10 at one k-point, without spin. A learned potential proposes how the ions follow a strain or a field, and directions in which it slides are pinned. That can leave one cell's modulus a fifth too high. The moduli are Voigt's averages, an upper bound. Neighbours are counted within 0.4 Å of the sum of their covalent radii but not across four-membered rings, and their means are over the atoms. The mean bond length averages each kind of bond's median. The formation energy is from the elements' crystals and molecules, with no correction. The electrons' responses are plain r²SCAN's. The spectrum is of independent electrons on a finer mesh, with the empty bands raised by HSE06's shift. Tauc's line is fitted where α is 100,000 to 400,000 per cm. The index is at 1550 nm, from that spectrum alone. The index leaves out the defects' absorption, below the Tauc gap or under 0.25 eV in r²SCAN. A nearly gapless cell's index can be a fifth from the others'.", "check_against_measurements": {"summary": "Against measurements on chalcogenide films and glasses, this method's mean error, and its root-mean-square error in a change, were: density 3% low and 4% (32 cases, and 1 with no value); Young's modulus 14% low and 20% (32 cases); index 7% high and 11% (18 cases); dielectric constant κ 4% high and 24% (8 cases, and 2 with no value); Tauc gap 22% low and 29% (27 cases). Over amorphous materials of all sorts, they were 1% high and 2% for 50 bond lengths, and 1% high and 13% for 53 coordination numbers. Between like materials the Tauc gap did no better than predicting no change. There were too few cases to judge dielectric constant κ. No formation energy or thermal conductivity was compared.", "properties": {"density": {"bar": "met", "least_change_taken_as_resolved": "10%"}, "Young's modulus": {"bar": "missed, with an error in a change of 20%, against a bar of 13% and 44% for predicting no change", "least_change_taken_as_resolved": "22%"}, "refractive index": {"bar": "missed, with an error in a change of 11%, against a bar of 3.5% and 22% for predicting no change", "least_change_taken_as_resolved": "13%"}, "mean bond length": {"bar": "missed, with an error in a change of 2.7% among films, against a bar of 2% and 22% for predicting no change", "least_change_taken_as_resolved": "4%"}, "mean coordination number": {"bar": "missed, with an error in a change of 13% (15% among films), against a bar of 10% and 69% for predicting no change", "least_change_taken_as_resolved": "17%"}}, "failed": {"Tauc gap, between like materials": "an error in a change of 29%, against a bar of 9% and 24% for predicting no change"}}, "atoms_in_the_cell": {"Ge": 26, "Se": 69, "Sn": 5}, "density_g_per_cm3": 4.197, "youngs_modulus_gpa": 11.515, "mean_coordination": 2.62, "mean_bond_length_angstrom": 2.409, "formation_energy_ev_per_atom": -0.202, "static_dielectric_constant": 8.119, "refractive_index": 2.451, "tauc_gap_ev": 1.645, "bulk_modulus_gpa": 10.16, "shear_modulus_gpa": 4.391, "electronic_dielectric_constant": 5.858, "hse06_gap_between_levels_at_gamma_ev": 1.287, "failures": [], "structure_from_the_learned_potential": {"cubic_cell_side_angstrom": 14.712, "positions_angstrom": {"Ge": [[7.158, 12.308, 7.568], [11.974, 13.931, 1.807], [5.855, 6.836, 13.522], [8.549, 14.041, 3.072], [11.289, 1.609, 4.379], [12.595, 4.332, 11.583], [5.598, 12.738, 12.635], [3.189, 8.173, 7.662], [7.991, 8.942, 2.488], [2.493, 4.963, 6.073], [14.423, 12.928, 11.458], [0.721, 14.437, 8.404], [8.98, 6.384, 3.676], [12.369, 10.211, 9.939], [13.996, 5.475, 14.353], [8.154, 1.271, 8.827], [1.194, 8.372, 4.65], [7.086, 10.464, 14.031], [12.877, 8.15, 7.201], [14.562, 8.58, 1.076], [5.889, 1.139, 1.728], [4.874, 4.622, 11.748], [2.557, 2.105, 5.003], [13.453, 11.89, 0.138], [0.268, 1.748, 10.472], [7.371, 4.138, 9.491]], "Se": [[13.444, 0.924, 8.868], [11.947, 2.678, 13.138], [1.236, 9.691, 2.707], [14.121, 13.018, 2.148], [13.83, 7.332, 5.15], [12.114, 12.323, 11.012], [5.457, 7.741, 7.221], [13.858, 3.094, 14.48], [14.321, 9.018, 10.562], [11.521, 3.777, 5.308], [13.771, 6.48, 1.792], [11.213, 4.289, 9.699], [4.34, 3.527, 5.762], [0.177, 4.052, 10.915], [8.931, 1.074, 4.828], [4.221, 12.988, 10.735], [0.543, 11.641, 13.307], [8.54, 6.905, 1.408], [12.622, 10.467, 7.556], [8.137, 3.224, 7.456], [1.156, 8.394, 13.797], [1.712, 3.8, 1.867], [10.897, 4.984, 3.377], [11.65, 13.324, 14.249], [4.143, 0.166, 0.469], [7.105, 5.358, 4.707], [9.283, 8.639, 4.452], [4.994, 3.949, 9.497], [12.421, 6.345, 12.817], [12.545, 9.767, 0.651], [10.176, 0.107, 8.981], [5.699, 9.268, 3.143], [10.811, 7.036, 6.887], [11.791, 1.568, 2.092], [7.897, 12.171, 12.617], [6.512, 13.091, 3.832], [6.476, 14.587, 7.899], [1.468, 6.065, 13.634], [5.016, 11.713, 6.701], [13.612, 7.186, 9.307], [9.107, 11.833, 6.272], [4.288, 6.91, 11.763], [1.987, 6.152, 8.022], [7.853, 6.436, 9.727], [7.379, 10.781, 9.346], [5.719, 0.584, 4.032], [2.052, 9.777, 6.305], [8.014, 2.336, 10.949], [5.305, 0.337, 13.162], [0.913, 13.819, 6.123], [0.724, 3.446, 5.754], [8.446, 10.865, 1.222], [3.128, 9.269, 9.732], [7.627, 8.357, 13.111], [0.138, 0.348, 12.397], [3.364, 3.274, 12.967], [12.465, 14.685, 5.626], [4.64, 6.764, 0.852], [8.095, 0.422, 1.046], [4.8, 11.058, 14.135], [10.466, 12.682, 3.194], [10.437, 9.009, 10.663], [5.955, 3.461, 1.818], [2.284, 1.289, 9.264], [3.075, 14.617, 5.768], [2.821, 6.515, 4.182], [0.868, 12.324, 9.495], [2.216, 1.667, 2.695], [6.878, 4.739, 13.039]], "Sn": [[5.425, 7.297, 4.725], [4.846, 11.065, 9.209], [10.418, 6.733, 9.408], [3.897, 4.303, 0.55], [10.157, 14.111, 6.556]]}}, "structure_relaxed_by_dft": {"cubic_cell_side_angstrom": 14.64, "positions_angstrom": {"Ge": [[6.94, 12.056, 7.586], [11.938, 13.929, 1.916], [5.905, 6.815, 13.472], [8.479, 13.815, 3.117], [11.181, 1.525, 4.607], [12.562, 4.342, 11.467], [5.618, 12.588, 12.566], [3.12, 7.958, 7.378], [8.341, 8.869, 2.397], [2.178, 4.983, 5.736], [14.403, 12.986, 11.388], [0.6, 14.495, 8.256], [9.45, 6.356, 3.697], [12.168, 10.356, 10.016], [13.912, 5.505, 14.296], [8.004, 1.137, 8.844], [0.954, 8.393, 4.576], [7.292, 10.404, 13.927], [12.577, 8.429, 7.165], [14.422, 8.651, 1.017], [5.87, 1.091, 1.788], [4.866, 4.625, 11.682], [2.547, 2.063, 4.88], [13.388, 11.942, 0.111], [0.308, 1.849, 10.378], [7.371, 4.095, 9.447]], "Se": [[13.285, 1.055, 8.889], [11.895, 2.712, 13.05], [1.147, 9.745, 2.635], [14.071, 12.958, 2.185], [13.435, 7.586, 5.12], [12.051, 12.467, 11.125], [5.309, 7.424, 6.882], [13.795, 3.104, 14.41], [14.089, 9.102, 10.607], [11.397, 3.681, 5.565], [13.526, 6.586, 1.74], [11.153, 4.342, 9.61], [4.179, 3.689, 5.489], [0.237, 4.143, 10.859], [8.807, 0.901, 4.942], [3.994, 12.621, 10.836], [0.597, 11.691, 13.233], [8.561, 6.641, 1.501], [12.447, 10.741, 7.652], [8.039, 3.055, 7.419], [1.094, 8.396, 13.668], [1.778, 3.746, 1.805], [11.366, 4.874, 3.551], [11.614, 13.461, 14.244], [4.155, 0.254, 0.367], [7.947, 5.7, 5.326], [10.196, 8.646, 3.878], [4.979, 3.958, 9.431], [12.404, 6.362, 12.694], [12.421, 9.834, 0.52], [9.972, 14.5, 9.006], [6.304, 9.333, 3.407], [10.466, 7.368, 6.944], [11.764, 1.621, 2.329], [7.933, 12.076, 12.37], [6.41, 12.882, 3.845], [6.295, 14.346, 7.997], [1.506, 6.081, 13.703], [4.774, 11.544, 6.737], [13.413, 7.36, 9.22], [8.846, 11.532, 6.234], [4.342, 6.936, 11.707], [1.73, 6.05, 7.763], [7.813, 6.39, 9.724], [7.15, 10.436, 9.292], [5.686, 0.489, 4.099], [1.887, 9.706, 6.254], [7.967, 2.286, 10.939], [5.41, 0.29, 13.044], [0.722, 13.961, 5.944], [0.594, 3.211, 5.586], [8.847, 10.732, 0.996], [2.895, 8.986, 9.521], [7.74, 8.233, 13.074], [0.276, 0.456, 12.326], [3.373, 3.305, 12.96], [12.301, 14.417, 5.796], [4.742, 6.79, 0.909], [8.054, 0.296, 1.096], [5.029, 11.019, 14.267], [10.472, 12.553, 3.233], [10.248, 9.133, 10.723], [6.025, 3.427, 1.914], [2.255, 1.35, 9.072], [2.993, 14.471, 5.628], [2.292, 6.543, 3.928], [0.797, 12.363, 9.349], [2.24, 1.58, 2.559], [6.858, 4.667, 13.011]], "Sn": [[5.654, 6.773, 4.242], [4.623, 10.764, 9.203], [10.369, 6.842, 9.436], [4.01, 4.316, 0.605], [9.956, 13.764, 6.588]]}}, "run_times": ["melt and quench on a learned NEP in LAMMPS, and an anneal on PET-MAD-S 1.6, 6 runs (100 atoms): 785 to 1,139 s each on 4 vCPUs (AMD EPYC, Intel Xeon).", "r²SCAN+rVV10 relaxation in VASP, 6 runs (100 atoms): 643 to 2,071 s each on 16 vCPUs (AMD EPYC, Intel Xeon).", "r²SCAN response to a field in VASP, 4 runs (100 atoms): 976 to 2,341 s each on 16 vCPUs (AMD EPYC, Intel Xeon).", "r²SCAN+rVV10 force constants in VASP, 4 runs (100 atoms): 427 to 822 s each on 16 vCPUs (AMD EPYC, Intel Xeon).", "r²SCAN+rVV10 elastic constants in VASP, 6 runs (100 atoms): 734 to 1,000 s each on 16 vCPUs (AMD EPYC, Intel Xeon).", "HSE06 levels in VASP, 4 runs (100 atoms): 191 to 368 s each on 16 vCPUs (AMD EPYC, Intel Xeon).", "r²SCAN optical spectrum in VASP, 4 runs (100 atoms): 358 to 780 s each on 16 vCPUs (AMD EPYC, Intel Xeon)."]}